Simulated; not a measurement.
{"formula": "CsSeO2Cl", "space_group": "P2_1/m", "property": "Bader charges", "method": {"name": "r²SCAN, with Bader's analysis of the density", "program": "our DFT code", "known_error": "In our tests on over 100 crystals, our DFT code's and VASP's mean charges of an element differed by 0.01 e in the median, and by about 0.3 e at most, in perchlorates, where our DFT code's match a calculation with all the electrons."}, "notes": ["A Bader charge is not an oxidation state: in a salt it's usually smaller, and in an alloy it also counts how the atoms share the space.", "Our own script averages the atoms' charges, and gives any maximum of the density on a bond between two like atoms of a non-metal or metalloid to those atoms.", "The remaining notes are on the crystal's structure and ground state.", "The gap in r²SCAN is typically 20 to 30% too narrow, by our tests."], "structure": {"cell": {"a": 5.33, "b": 6.258, "c": 8.152, "beta": 99.07}, "sites": [["Cs", "2e", 0.2083, 0.25, 0.3184], ["Se", "2e", 0.3157, 0.25, 0.8066], ["Cl", "2e", 0.7917, 0.25, 0.9028], ["O", "4f", 0.2889, 0.0393, 0.6862]], "relaxed_in": "r²SCAN", "starting_structure": "a calculated one from the Open Quantum Materials Database"}, "values": {"mean_charges_e": {"Cs": 0.91, "Se": 1.85, "Cl": -0.59, "O": -1.09}, "mean_basin_volumes_Å3": {"Cs": 37.6, "Se": 18.4, "Cl": 33.2, "O": 19.8}}, "ground_state": {"method": "r²SCAN", "program": "our DFT code", "energy_above_hull_meV_per_atom": 0, "magnetic_order": "none"}, "notes_on_the_results": {"notes": ["The basins leave out 4% of the cell, where the density is under 0.001 electrons per bohr³."]}, "run_times": {"this_property": ["Our DFT code, r²SCAN single point with Bader charges (10 atoms, 140 k-points): 24 s on 4 vCPUs (Intel Xeon)."]}}